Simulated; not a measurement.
{"formula": "Sc12Mg3Hf", "space_group": "P4/mmm", "property": "orbital make-up of the electronic states", "method": {"name": "r²SCAN, with Löwdin's projections of the states", "program": "our DFT code", "known_error": "In our tests on 61 crystals, our DFT code and VASP agreed within 0.05 eV on a centre and 1 point on a share nine times in ten, but another choice of orbitals often changes a share by 10 to 60% of itself, and typically moves a centre by 0.1 eV, or by 0.3 for an early metal's d and 0.7 for a metal's p."}, "notes": ["Our DFT code projects the states on free atoms' orbitals, made orthogonal by Löwdin's method, and our own script averages over energy, so counts and shares are approximate.", "A shell's centre is the mean energy of the middle 80% of its filled states, over all its element's atoms, and its marks are the means around their 10% and 90% points. Its count includes its share of the bonds, so a formally empty shell has one too.", "Energies are from the Fermi level, and states are counted down to −17 eV. A shell may have gaps between its marks, so its centre is a mean and needn't be a level. Weight in a distant band can pull a mark far out, and the centre too.", "Densities of states are of both spins, and are converged to about 5%, except beside narrow peaks and in dips. Those at the Fermi level are averaged over about 0.1 eV, so beside a steep edge they take in its tail.", "The rest of the states lies in shells that aren't named, such as most elements' outer s, or in no orbital, as between the atoms. Most metals' empty p shells aren't projected on, so their neighbours' counts and shares take in part of that weight.", "The d shell of Sc is wide enough to take in part of the neighbours' states, so its weight in the filled states and at the Fermi level can be too high.", "These states are calculated without spin–orbit coupling, which would split Hf 5d.", "The remaining notes are on the crystal's structure and ground state.", "r²SCAN can give a metal moments that are too large, or that the real one lacks, and can choose the wrong order."], "caution": "The crystal's structure or ground state is in some doubt; see the notes after the results.", "values": {"filled_shells": {"Sc 3d": {"electrons_per_atom": 1.9, "centre_eV": -0.86, "lower_mark_eV": -2.2, "upper_mark_eV": -0.2}, "Hf 5d": {"electrons_per_atom": 3.3, "centre_eV": -0.98, "lower_mark_eV": -2.1, "upper_mark_eV": -0.3}}, "states_at_the_fermi_level_per_eV_per_atom": 0.94, "mean_states_per_eV_per_atom_in_ranges_from_the_fermi_level": {"−1.5 to 0 eV": 1.09, "−0.3 to 0 eV": 1.21, "0 to 0.3 eV": 0.93, "0 to 1.5 eV": 1.29}, "shares_at_the_fermi_level_percent": {"Sc 3d": 77, "Hf 5d": 6, "the rest": 17}, "states_at_the_fermi_level_per_eV_per_atom_of_its_element": {"Sc 3d": 0.97, "Hf 5d": 0.84}}, "structure": {"cell": {"a": 4.61, "c": 18.357}, "sites": [["Sc", "1a", 0, 0, 0], ["Sc", "1b", 0, 0, 0.5], ["Sc", "2g", 0, 0, 0.2478], ["Sc", "4i", 0, 0.5, 0.126], ["Sc", "4i", 0, 0.5, 0.3792], ["Mg", "1c", 0.5, 0.5, 0], ["Mg", "2h", 0.5, 0.5, 0.251], ["Hf", "1d", 0.5, 0.5, 0.5]], "relaxed_in": "r²SCAN", "starting_structure": "a calculated one from the Alexandria database"}, "ground_state": {"method": "r²SCAN", "program": "our DFT code", "energy_above_hull_meV_per_atom": 63, "magnetic_order": "antiferromagnetic", "kind_of_order_is_decided_in_this_method": false}, "notes_on_the_results": {"notes": ["Within 1.5 eV of the Fermi level the density of states, per eV and atom and averaged over about 0.1 eV, is highest (1.66) at −0.50 eV. Within 1.5 eV of the Fermi level it is lowest (0.58) at −1.35 eV.", "The remaining notes are on the crystal's structure and ground state.", "The magnetic order is undecided, since the lowest states are too close to rank with confidence."]}, "run_times": {"this_property": ["Our DFT code, r²SCAN single point with density of states (32 atoms, 192 k-points, 588-point k-mesh for the density of states, spin-polarised): 4.2 min on 16 vCPUs (AMD EPYC)."]}}